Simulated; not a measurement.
{"formula": "HfTeSe4", "space_group": "C2/m", "property": "relaxed structure and formation energy", "method": {"name": "r²SCAN+rVV10", "program": "dft", "known_error": "On layered crystals in our tests, it missed measured formation enthalpies by 0.08 eV per atom and volumes by 1.9% on average. Its competing phases and elements may have used any of our builds. Put on one zero, their energies agreed within 0.13 meV per atom in nine of ten, but about one magnetic run in fifty ended in another state."}, "notes": ["A learned potential took the relaxation's first steps, and DFT finished it. No distortion of lower symmetry was looked for, except any that an order of spins or orbitals brings, so the crystal may be unstable against one.", "The values with spin–orbit coupling rest on a further run, with no atom moved. All the others leave it out.", "The hull is built from a list of measured and predicted phases of these elements, in the same method. Most of those were relaxed by a learned potential and then loosely by DFT, which in a few left the potential's cell as it was.", "In our tests the cohesive energies of 22 transition metals missed by 0.4 eV per atom on average, and a compound carries its elements' errors in proportion.", "A label such as Se1 counts that element's sites, in the structure's order.", "The formation energy is relative to hcp Hf, trigonal Te and trigonal Se.", "Without spin–orbit coupling, a narrow gap in r²SCAN+rVV10 of a compound of Sb, Te, Hg or Tl can be too wide as well as too narrow.", "With spin–orbit coupling a gap in r²SCAN+rVV10 is usually too narrow, so it needn't be nearer the real one than the gap without."], "values": {"formation_energy_eV_per_atom": -0.756, "energy_above_hull_meV_per_atom": 31, "cohesive_energy_eV_per_atom": 4.09, "band_gap_eV": 0.77, "gap_is_direct": true, "least_direct_gap_eV": 0.77, "density_g_per_cm3": 6.44, "volume_Å3_per_atom": 26.72, "magnetic_order": "none", "formation_energy_with_spin_orbit_eV_per_atom": -0.749, "band_gap_with_spin_orbit_eV": 0.64, "least_direct_gap_with_spin_orbit_eV": 0.64, "dimensions_of_bonding": 2, "is_polar": false, "nearest_neighbours_Å": {"Hf–Se": 2.69, "Te–Se": 2.78}, "neighbours": {"Hf": "6 Se at 2.69 Å [HfSe₆ octahedron]", "Te": "6 Se (2 at 2.78 and 4 at 2.79 Å) [TeSe₆ octahedron, angles 87 to 93°]", "Se1": "1 Hf at 2.69 Å and 2 Te at 2.79 Å", "Se2": "2 Hf at 2.69 Å and 1 Te at 2.78 Å"}, "shortest_distances_of_other_pairs_Å": {"Hf–Hf": 3.83}, "lowest_mixture_of_other_formulas": [{"formula": "HfSe3", "space_group": "P2_1/m", "share_of_atoms": 0.667, "formation_energy_eV_per_atom": -1.173, "structure_is_from": "the Materials Project"}, {"formula": "Te2Se", "space_group": "C2", "share_of_atoms": 0.167, "formation_energy_eV_per_atom": -0.019, "structure_is_from": "our own calculations"}, {"formula": "TeSe2", "space_group": "C2", "share_of_atoms": 0.167, "formation_energy_eV_per_atom": -0.014, "structure_is_from": "the Materials Project"}], "energy_above_that_mixture_meV_per_atom": 31}, "structure": {"cell": {"a": 14.006, "b": 3.832, "c": 6.795, "beta": 118.46}, "sites": [["Hf", "2a", 0, 0, 0], ["Te", "2d", 0, 0.5, 0.5], ["Se", "4i", 0.1301, 0, 0.8101], ["Se", "4i", 0.375, 0, 0.7173]], "relaxed_in": "r²SCAN+rVV10", "before_relaxation": {"source": "a calculated one from the Alexandria database", "space_group": "C2/m", "cell": {"a": 15.082, "b": 3.866, "c": 6.849, "beta": 116.79}, "sites": [["Hf", "2a", 0, 0, 0], ["Te", "2d", 0, 0.5, 0.5], ["Se", "4i", 0.1193, 0, 0.8013], ["Se", "4i", 0.3849, 0, 0.7267]]}}, "notes_on_the_results": {"notes": ["Through its 6 Se, Hf shares edges with 2 Hf and 4 Te. Through its 6 Se, Te shares edges with 4 Hf and 2 Te.", "The strongest bonds, judged by their lengths, form layers, and the shortest contact between those is Se–Se at 3.65 Å.", "Another structure of this formula, one from the Materials Project in space group P2/m, is level with the crystal, and has nearly the same volume.", "No moments survive from a start with parallel spins.", "The band gap is direct, at the zone-boundary point k = (0, 0, 0.5). Here k is in the reciprocal axes of the conventional cell."]}, "run_times": {"relaxation_and_ground_state": ["The learned potential PET-MAD, first guess at the structure, which DFT may not use (6 atoms): 15 s on 4 vCPUs (AMD EPYC).", "r²SCAN+rVV10 single point, 2 runs (6 atoms): 9 s (80 k-points) and 17 s (48 k-points, spin-polarised) on 4 vCPUs (AMD EPYC).", "r²SCAN+rVV10 relaxation, 2 runs (6 atoms): 16 s (60 k-points, 6 steps) and 18 s (48 k-points, 7 steps) on 4 vCPUs (AMD EPYC).", "r²SCAN+rVV10 relaxation (6 atoms, 240 k-points, 4 steps): 11 s on 16 vCPUs (AMD EPYC).", "r²SCAN+rVV10 single point with band energies (6 atoms, 135 k-points, bands at 214 k-points): 13 s on 16 vCPUs (AMD EPYC).", "r²SCAN+rVV10 single point with band energies (6 atoms, 135 k-points, bands at 22 k-points): 11 s on 4 vCPUs (AMD EPYC).", "r²SCAN+rVV10+SOC single point with band energies, 2 runs (6 atoms, 80 k-points): 8 s (bands at 9 k-points) and 19 s (with a search for the band edges over many further k-points) on 16 vCPUs (AMD EPYC).", "Together these used 19 vCPU-minutes."]}}